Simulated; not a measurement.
{"formula": "(H3O)2HfF6", "space_group": "P-3m1", "property": "relaxed structure and formation energy", "method": {"name": "r²SCAN+rVV10", "program": "dft", "known_error": "On molecular and organic crystals with hydrogen in our tests, none with a Hubbard U, it put 14 formation energies 0.1 eV per atom below their measured enthalpies, and made volumes 5% too small, on average. Its competing phases and elements may have used any of our builds. Put on one zero, their energies agreed within 0.13 meV per atom in nine of ten, but about one magnetic run in fifty ended in another state."}, "notes": ["A learned potential took the relaxation's first steps, and DFT finished it. No distortion of lower symmetry was looked for, except any that an order of spins or orbitals brings, so the crystal may be unstable against one.", "The values with spin–orbit coupling rest on a further run, with no atom moved. All the others leave it out.", "The hull is built from a list of measured and predicted phases of these elements, in the same method. Most of those were relaxed by a learned potential and then loosely by DFT, which in a few left the potential's cell as it was.", "In our tests the cohesive energies of 22 transition metals missed by 0.4 eV per atom on average, and a compound carries its elements' errors in proportion.", "The formation energy leaves out zero-point energy, which matters with so much hydrogen.", "The cohesive energy is relative to free atoms, and not to free molecules.", "The formation energy is relative to hcp Hf, O₂ molecules, H₂ molecules and F₂ molecules.", "In a crystal of molecules, the gap in r²SCAN+rVV10 was typically 35 to 45% narrower than by G₀W₀ in our tests."], "caution": "Some of these results are doubtful; see the notes after them.", "values": {"formation_energy_eV_per_atom": -2.246, "energy_above_hull_meV_per_atom": 55, "cohesive_energy_eV_per_atom": 4.36, "band_gap_eV": 7.98, "gap_is_direct": false, "least_direct_gap_eV": 8.03, "density_g_per_cm3": 2.96, "volume_Å3_per_atom": 12.36, "magnetic_order": "none", "formation_energy_with_spin_orbit_eV_per_atom": -2.245, "band_gap_with_spin_orbit_eV": 7.98, "least_direct_gap_with_spin_orbit_eV": 8.03, "dimensions_of_bonding": 0, "is_polar": false, "nearest_neighbours_Å": {"O–H": 1.02, "H–F": 1.45, "Hf–F": 2.0}, "neighbours": {"Hf": "6 F at 2.00 Å [HfF₆ octahedron]", "O": "3 H at 1.02 Å", "H": "1 O at 1.02 Å, facing 1 F at 1.45 Å (O–H···F 175°)", "F": "1 H at 1.45 Å (bonded to another atom) and 1 Hf at 2.00 Å"}, "lowest_mixture_of_other_formulas": [{"formula": "(H3O)F", "space_group": "Pnma", "share_of_atoms": 0.667, "formation_energy_eV_per_atom": -1.363, "structure_is_from": "the Materials Project"}, {"formula": "HfF4", "space_group": "P2_1/c", "share_of_atoms": 0.333, "formation_energy_eV_per_atom": -4.119, "structure_is_by_analogy": true}], "energy_above_that_mixture_meV_per_atom": 36}, "structure": {"cell": {"a": 6.693, "c": 4.781}, "sites": [["Hf", "1a", 0, 0, 0], ["O", "2d", "1/3", "2/3", 0.4595], ["H", "6i", 0.2522, 0.7478, 0.3798], ["F", "6i", 0.1411, 0.8589, 0.2396]], "relaxed_in": "r²SCAN+rVV10", "before_relaxation": {"source": "a calculated one, made by putting other elements into a structure from the Materials Project or the Crystallography Open Database and relaxing it with the learned potential PET-OMat", "space_group": "P-3m1", "cell": {"a": 6.851, "c": 7.18}, "sites": [["Hf", "1a", 0, 0, 0], ["O", "2d", "1/3", "2/3", 0.2865], ["H", "6i", 0.2519, 0.7481, 0.2378], ["F", "6i", 0.1378, 0.8622, 0.1618]]}}, "notes_on_the_results": {"notes": ["The crystal's relaxation moved far from the starting structure.", "The strongest bonds, judged by their lengths, form separate HfF₆ and H₃O groups, and the shortest contact between those is H–F at 1.45 Å. Between atoms other than H it is O–F at 2.46 Å.", "The crystal lies 55 meV per atom above another structure of this formula, one built by analogy with a form of ZrO₂H₆F₆, in space group C2/c. That structure has a formation energy of −2.301 eV per atom and 8.9 Å³ per atom, and is listed with 30 atoms in its primitive cell. On its own mesh of k-points, that structure's gap is 8.0 eV in r²SCAN+rVV10.", "The HfF₄ in the mixture lies 9 meV per atom below a measured form, which is in space group C2/c (COD 1539700).", "No moments survive from a start with parallel spins.", "The band gap is indirect, from a point near k = (0, 0.47, 0.29) to Γ. The least direct gap lies at Γ. Here k is in the reciprocal axes of the conventional cell."]}, "run_times": {"relaxation_and_ground_state": ["r²SCAN+rVV10 single point (15 atoms, 48 k-points, spin-polarised): 8 s on 16 vCPUs (AMD EPYC).", "r²SCAN+rVV10 single point (15 atoms, 36 k-points): 5 s on 4 vCPUs (Intel Xeon 6975P-C).", "r²SCAN+rVV10 relaxation, 2 runs (15 atoms): 12 s (243 k-points, 2 steps) and 23 s (48 k-points, 15 steps) on 4 vCPUs.", "r²SCAN+rVV10 relaxation (15 atoms, 60 k-points, 2 steps): 3 s on one H100 GPU.", "r²SCAN+rVV10 single point with band energies (15 atoms, 60 k-points, bands at 50 k-points): 3 s on 16 vCPUs (AMD EPYC 9R45).", "r²SCAN+rVV10 single point with band energies (15 atoms, 60 k-points, bands at 14 k-points): 5 s on 4 vCPUs (AMD EPYC 9R45).", "r²SCAN+rVV10+SOC single point with band energies (15 atoms, 36 k-points, bands at 11 k-points): 25 s on 4 vCPUs (Intel Xeon Platinum 8124M).", "Together these used 7.6 vCPU-minutes and 3 s of an H100."]}}